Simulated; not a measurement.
{"formula": "In4Sn3O12", "space_group": "P1", "property": "point defect", "of": {"defect": "Sn on In's site", "site": ["In", "1a", 0.5343, 0.2897, 0.18]}, "method": {"name": "r²SCAN supercell at one k-point, searched from several starting structures in PBEsol, corrected for its size, and set against HSE06's band edges", "program": "VASP 6.6.1, with our DFT code for the band edges and the permittivity, and pydefect 0.10.1 for the correction", "known_error": "This sort of defect wasn't checked systematically, but donors' levels deeper than 0.1 eV were 0.4 eV from measured ones on average, and anion vacancies' 0.6 eV; formation energies were 0.5 eV off for Schottky and Frenkel pairs, nearly all in halides, and a like calculation of neutral oxygen vacancies was 0.8 eV off."}, "notes": ["O₂ is taken as no richer than at 1000 K and 1 bar, and all else is at 0 K.", "The remaining notes are on the crystal's structure and ground state.", "The gap of an oxide of Zn, Cd, In or tetravalent Sn in r²SCAN is often half the real one."], "caution": "Some of these results are doubtful; see the notes after them.", "values": {"host_band_gap_eV": 2.75, "stable_charges": [1, 0], "further_charges_may_be_stable": true, "transition_levels": [{"charges": "+1/0", "above_valence_band_eV": 2.74, "below_conduction_band_eV": 0.01, "kind": "shallow donor"}], "formation_energy_with_fermi_level_at_valence_band_top_eV": {"+1": -3.1, "0": -0.36}, "formation_energy_with_fermi_level_in_mid_gap_eV": -1.73, "growth_for_these_energies": {"favours_the_defect": "most", "chemical_potentials_from_elements_at_0_K_eV": {"Sn": 0.0, "In": -0.42}, "in_equilibrium_with": ["the phases into which the crystal would decompose, in its place", "elemental Sn", "solid SnO₂ from the Materials Project"]}, "opposite_growth": {"chemical_potentials_from_elements_at_0_K_eV": {"Sn": -3.41, "In": -2.98}, "in_equilibrium_with": ["the phases into which the crystal would decompose, in its place", "O₂ gas at 1000 K and 1 bar", "solid In₂O₃ from the Materials Project"], "adds_to_formation_energy_eV": 0.85}}, "structure": {"cell": {"a": 6.184, "b": 6.242, "c": 6.273, "alpha": 99.47, "beta": 99.46, "gamma": 99.46}, "sites": [["In", "1a", 0, 0, 0], ["In", "1a", 0.0924, 0.5525, 0.2547], ["In", "1a", 0.5343, 0.2897, 0.18], ["In", "1a", 0.7058, 0.8153, 0.4666], ["Sn", "1a", 0.2558, 0.0831, 0.5444], ["Sn", "1a", 0.3968, 0.6902, 0.8627], ["Sn", "1a", 0.7922, 0.3746, 0.7243], ["O", "1a", 0.0781, 0.5859, 0.9063], ["O", "1a", 0.2159, 0.2647, 0.294], ["O", "1a", 0.3022, 0.7595, 0.5544], ["O", "1a", 0.3403, 0.0032, 0.9568], ["O", "1a", 0.4521, 0.373, 0.7511], ["O", "1a", 0.478, 0.6252, 0.1739], ["O", "1a", 0.574, 0.105, 0.4609], ["O", "1a", 0.7147, 0.7684, 0.8058], ["O", "1a", 0.8106, 0.2736, 0.0248], ["O", "1a", 0.8144, 0.4975, 0.4479], ["O", "1a", 0.9856, 0.1179, 0.6822], ["O", "1a", 0.9841, 0.8667, 0.2874]], "relaxed_in": "r²SCAN", "starting_structure": "a calculated one from the Materials Project"}, "ground_state": {"method": "r²SCAN", "program": "our DFT code", "energy_above_hull_meV_per_atom": 40, "magnetic_order": "none"}, "notes_on_the_results": {"notes": ["Its formation energy is below zero at every Fermi level, so either the crystal takes up this defect in bulk, or a competing phase that would limit it isn't listed.", "Charges from +1 to −1 were calculated, in a supercell of 76 atoms whose images lie 9.5 Å apart. There, at one mean-value k-point, away from Γ, VASP relaxed ten defect structures with PBEsol, and then, with r²SCAN, the best at each charge that the defect held. A relaxation stops, often at its first step in the second functional, once it is predicted to gain under 4 meV more in the first or 8 meV in the second, and that gain is counted. One that runs out of steps may have up to 50 meV left. The size correction (after Kumagai and Oba) uses a static permittivity of 15.9 to 19.7 by axis. Of three sites it is on the one that is lowest at a charge of +1, by 0.02 and 0.04 eV in PBEsol. Its other charges were started only there, and on another site its levels may differ. Of the four sites that In has, only three were calculated.", "Aligned by the mean electrostatic potential, HSE06's valence-band top lies 0.78 eV below r²SCAN's, and its conduction-band bottom 0.17 eV above r²SCAN's, whose gap is 1.80 eV with the supercell's settings. These values leave out spin–orbit coupling, which hardly changes the ground state's gap. Unless it is said below, a deep level stays put while those edges move, so its depth changes by that edge's shift.", "The level (+1/0) is shallow: no deeper state of its electron was found by a search that began in PBEsol, and a hydrogen-like model with a calculated band mass of 0.2 free-electron masses binds it by under 0.01 eV.", "At a charge of +1, it has 6 O at 2.04 to 2.16 Å, where In had 6 O at 2.11 to 2.26 Å.", "These energies put the crystal 40 meV per atom above its competing phases of other formulas, so it is taken as level with them, which narrows the chemical potentials' range or fixes them.", "At a charge of −1 the extra electrons spread widely from each of the search's usual starting structures that settled in PBEsol, whose conduction band lies too low. So four distorted starting structures were relaxed again at a k-point where that band lies 0.91 eV higher. None gave a settled structure with those electrons localised in the gap. A DX centre isn't ruled out.", "Only the nearest neighbours are listed, so longer bonds may be left out. HSE06 often makes so wide a gap too narrow, by a few tenths of an eV or, in the widest, by over 2 eV, so levels may lie further from one edge or both than is given, and one just inside the true gap may be missed. The edges' error also passes into the formation energies of charged states, and of those with a shallow or localised carrier.", "Another form of this crystal is 1 meV per atom lower, so this one may be unstable to a distortion that this supercell can't hold."]}, "run_times": {"this_property": ["Our DFT code, r²SCAN single point (19 atoms, 48 k-points): 17 s on 4 vCPUs (AMD EPYC).", "Our DFT code, HSE06 single point with band energies (19 atoms, 48 k-points, bands at 1 k-point): 2.6 min on 16 vCPUs (AMD EPYC).", "Our DFT code, r²SCAN single point with band energies (19 atoms, 100 k-points, bands at 4 k-points): 13 s on 16 vCPUs (AMD EPYC).", "Our DFT code, r²SCAN DFPT Γ-point phonons, permittivity and Born charges with their ground state (19 atoms, 75 k-points, further k-points of its own for the field's response): 5.1 min on 16 vCPUs (AMD EPYC).", "pydefect, finite-size charge corrections, 10 runs: 2 to 3 s each on 4 vCPUs (AMD EPYC), summing to 21 s.", "Its runs, timed or not, include those on the perfect crystal, and any on an element, but not those behind its hull of competing phases."]}}